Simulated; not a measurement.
{"formula": "Fe6CoGe", "space_group": "R-3m", "property": "Bader charges", "method": {"name": "r²SCAN, with Bader's analysis of the density", "program": "our DFT code", "known_error": "In our tests on over 100 crystals, our DFT code's and VASP's mean charges of an element differed by 0.01 e in the median, and by about 0.3 e at most, in perchlorates, where our DFT code's match a calculation with all the electrons."}, "notes": ["Sites are numbered by element in the order of the structure's list, and are given only where an element's atoms differ by 0.05 e or more.", "A Bader charge is not an oxidation state: in a salt it's usually smaller, and in an alloy it also counts how the atoms share the space.", "Our own script averages the atoms' charges, and gives any maximum of the density on a bond between two like atoms of a non-metal or metalloid to those atoms.", "Electrons between the atoms, as in an electride, count as an atom's unless the density has a maximum there.", "The remaining notes are on the crystal's structure and ground state.", "r²SCAN puts the magnetic metals Cr, Fe and Co too low in energy beside many of their compounds, so one that has been made can seem unstable, most of all where that element is among its competing phases.", "r²SCAN can give a metal moments that are too large, or that the real one lacks, and can choose the wrong order."], "structure": {"cell": {"a": 4.051, "c": 19.955}, "sites": [["Fe", "6c", 0, 0, 0.1215], ["Fe", "6c", 0, 0, 0.2478], ["Fe", "6c", 0, 0, 0.3722], ["Co", "3a", 0, 0, 0], ["Ge", "3b", 0, 0, 0.5]], "relaxed_in": "r²SCAN", "starting_structure": "a calculated one from the Alexandria database"}, "values": {"mean_charges_e": {"Fe": 0.11, "Co": -0.23, "Ge": -0.4}, "charges_of_unlike_sites_e": {"Fe1": 0.09, "Fe2": 0.05, "Fe3": 0.17}, "mean_basin_volumes_Å3": {"Fe": 11.3, "Co": 12.0, "Ge": 14.6}}, "ground_state": {"method": "r²SCAN", "program": "our DFT code", "energy_above_hull_meV_per_atom": 20, "magnetic_order": "ferromagnetic"}, "run_times": {"this_property": ["Our DFT code, r²SCAN single point with Bader charges (8 atoms, 864 k-points, spin-polarised): 84 s on 4 vCPUs (AMD EPYC)."]}}